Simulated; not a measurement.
{"fragment": "Rh(cyclo[C(CH2)CHCHCHCH])", "formula": "RhC6H6", "covered_by": "O*, 6 in the cell, or 5.6 a nm²", "face": "Rh(211)", "about": "Part of a network of reactions for the thermal atomic layer deposition of Rh on itself. The slab was cut from the crystal at rev-vdW-DF2's lattice (a = 3.811 Å), and is 8.4 Å thick, with its lowest 50% of atoms held. It has (111) terraces three atoms wide, between (100) steps. In rev-vdW-DF2's tests of this slab with Cl, CO and an adatom, a finer k-mesh than the energies' moved an energy of adsorption by up to 0.02 eV (1.3%), a wider cell (where the site was the same) by 0.006 eV (0.4%), and more held layers by 0.03 eV (1.7%), where the percentages are of those energies' mean size. The clean slab has no moment in rev-vdW-DF2, but r²SCAN+rVV10 has a magnetic state that is 2 meV an atom lower, which isn't used.", "method": "Plane-wave PAW DFT in our DFT code. rev-vdW-DF2 made the structures and vibrations, from starts that learned potentials proposed, and r²SCAN+rVV10, optB88-vdW and RPBE are single points on those structures. optB88-vdW is close kin to rev-vdW-DF2, so their agreement shows little. RPBE has no dispersion, so it binds large fragments too weakly, to the slab and to each other. A star marks what is adsorbed. Energies are electronic, with no zero-point energy unless they say so. PET-MAD ran with D3 dispersion. The slab is Rh72, with its lowest 36 atoms held, in a cell of 1.07 nm² by 25 Å, with a dipole correction. Its k-mesh is 2×2 shifted for structures and 3×3 for energies, which are extrapolated from a Gaussian smearing of 0.2 eV. Each energy had a search for lower electronic states. rev-vdW-DF2's also tested for a magnet, and the other methods have spin only where it found one. In a bond or a structure the slab's atoms are marked (s) and the layer's (l), and z is from the slab's highest atom under the layer alone. Atoms count as bonded within 1.22 times the sum of their covalent radii plus 0.1 Å, and hollows of different stacking aren't told apart. Wavenumbers are with the slab held still, so by the reduced mass the stretch of a bond to one of its atoms is too low, by up to about half where that atom is much the lighter. The layer is held still too, so the stretch of a heavy atom's bond to one of its light atoms can be several times too low. The layer's copies are spectators, and whatever the equation names is added to them. Every structure has that same count, which stay whole on the slab but are arranged anew, and its energy is taken against the layer alone, as its own search arranged it, which needn't be the lowest way. What is added can squeeze the spectators into the rest of a small cell, which can cost more than on a wide face at this coverage. Only a metal atom that is added, bare or in a complex, may bond to spectators, and not if one of its ligands is their like. Any other bond to one counts as another species, and so as another step. Whether such a layer would form, or last at a process's temperature, isn't tested here.", "the_layer_alone_in_rev-vdW-DF2": {"copies_by_their_bonds": {"O to 3 Rh": 6}}, "known_errors": ["Against 9 binding energies of H, O and small molecules on Ru, Rh and Ir, derived from measurements, the mean absolute error was 0.33 eV (29% of the mean size) in rev-vdW-DF2, 0.49 (43%) in r²SCAN+rVV10, 0.33 (29%) in optB88-vdW and 0.29 (25%) in RPBE. In rev-vdW-DF2, all of them were too strong. RPBE's error is mostly that of NH₃ and two alkanes, which it binds too weakly or not at all. In rev-vdW-DF2, 7 differences between them of over 0.2 eV (0.61 on average) were 25% off, and 100% had the right sign. So rev-vdW-DF2 missed our pass mark (0.2 eV and 25%, with differences under 50% off and 85% right in sign). Trends between faces are barely tested. No measured case had a halogen, a precursor or a large ligand, or was on Mo or a compound.", "In all 26 whole reactions that were checked against tabulated enthalpies (of metal halides, carbonyls and RuO₄), all four methods put the way from the gaseous precursor to the film too far uphill, by a mean 1.6 to 1.9 eV a molecule (47% to 57% of the mean size). Their spread doesn't show this error, and how it's shared among the steps is unknown.", "That check is of clean faces. Among spectators only two values were checked, water's binding among O on Ru and CO's barrier to burning among O on Rh (with 0.44 of a layer, against the measured 0.5), and the mean absolute error was 0.18 eV (20% of the mean size) in rev-vdW-DF2, 0.33 (37%) in r²SCAN+rVV10, 0.18 (21%) in optB88-vdW and 0.27 (30%) in RPBE. These are too few for a pass.", "A lower arrangement may exist. A fragment that is no step's reactant has seldom had such a start.", "Of 161 random states and tops on covered faces, a search twice as long from another seed found one lower by over 0.1 eV for 29 (18%), by 1.12 eV at most, and only a higher one for 25. It found one for 1 of the 2 that had none.", "In 14 random cases with no spin in the narrower cells, VASP's r²SCAN+rVV10 gave the saddles' heights over their two ends within 0.008 eV of this program's on average (1.0% of their mean size), and 0.04 eV at worst."], "search": "The learned potential PET-MAD relaxed 68 starts, and then 32 changes to the lowest. Some were set aside, as it broke up (1 start). Another learned potential relaxed the lowest again. DFT relaxed 5 of the proposed structures.", "reaction": "Rh(solid) + 6 CH4(g) → Rh(cyclo[C(CH2)CHCHCHCH])* + 9 H2(g)", "its_energy_eV": {"covered": {"rev-vdW-DF2": 5.06, "r²SCAN+rVV10": 5.58, "optB88-vdW": 5.05, "RPBE": 7.1, "range": "2.05 eV, 36% of their mean size (0.53 eV without RPBE)", "signs": "agree"}, "clean": {"rev-vdW-DF2": 4.37, "r²SCAN+rVV10": 4.87, "optB88-vdW": 4.45, "RPBE": 6.51}}, "rise_from_the_clean_face_eV": {"rev-vdW-DF2": 0.7, "r²SCAN+rVV10": 0.71, "optB88-vdW": 0.6, "RPBE": 0.59, "range": "0.12 eV, 18% of their mean size (0.11 eV without RPBE)", "signs": "agree"}, "in_rev-vdW-DF2": {"bonded": "Rh to 5 Rh; C to 1 Rh", "bonded_on_the_clean_face": "Rh to 5 Rh; C to 1 Rh (×5)", "bonds_to_the_slab_Å": {"Rh1–Rh(s)": [2.62, 2.63, 2.65, 2.72, 2.73], "C2–Rh(s)": [2.16]}, "own_bonds_Å": {"Rh1–C5": 2.21, "C2–C5": 1.45, "Rh1–C6": 2.21, "C5–C6": 1.46, "Rh1–C8": 2.24, "C6–C8": 1.43, "Rh1–C10": 2.22, "C8–C10": 1.43, "Rh1–C12": 2.19, "C5–C12": 1.45, "C10–C12": 1.43}, "bader_charge_e": 0.31, "bader_charges_e": {"Rh1": 0.24, "C2": -0.08, "C5": -0.05, "C6": -0.08, "C8": -0.07, "C10": -0.07, "C12": -0.09}, "work_function_eV": {"the_layer_alone": 5.67, "with_it": 4.58}, "wavenumbers_cm-1": "60 105 113 123 138 161 296 312 348 364 431 540 623 632 727 800 801 830 870 898 901 968 985 1023 1034 1050 1226 1240 1308 1352 1389 1403 1446 2983 3069 3119 3137 3148 3158", "to_the_nearest_spectators_Å": ["H11–O(l) 2.21", "H13–O(l) 2.73", "C2–O(l) 2.81"], "structure_Å": "Rh1 0.00 0.00 0.69; C2 0.27 -2.78 2.09; H3 1.25 -3.26 2.19; H4 -0.54 -3.38 2.51; C5 0.27 -1.37 2.41; C6 -0.89 -0.53 2.65; H7 -1.91 -0.89 2.78; C8 -0.46 0.83 2.72; H9 -1.10 1.69 2.89; C10 0.95 0.86 2.51; H11 1.58 1.75 2.48; C12 1.41 -0.48 2.30; H13 2.43 -0.79 2.10; Rh(s) 1.06 -0.88 -1.54; Rh(s) -1.04 0.84 -1.56; Rh(s) 1.38 1.66 -0.84; Rh(s) -2.42 -0.91 -0.15; Rh(s) -0.33 -2.63 0.02; O(l) 2.27 2.72 0.62; O(l) 4.71 -0.75 0.60; O(l) -2.22 -2.64 0.80"}, "notes": ["Rh(cyclo[C(CH2)CHCHCHCH])* is bound differently on the clean face (Rh to 5 Rh; C to 1 Rh (×5)), so the two faces' values are of unlike states."], "doubts": ["Some of these results are doubtful; see the notes after them."], "notes_on_the_results": {"doubts": ["Rh(cyclo[C(CH2)CHCHCHCH])* on the clean face has a ring that lies on the slab, and holds its Rh by only one carbon, so it's well on the way to splitting."]}, "run_times": ["a search for a fragment's layers with the learned potential PET-MAD (97 atoms): 5,657 s on 16 vCPUs (AMD EPYC).", "anneals by molecular dynamics, and relaxations with a learned potential, and not DFT (78 atoms): 107 s on one shared H100.", "relaxations with a learned potential, and not DFT, 2 runs (78 to 91 atoms): 1 to 2 s each on one shared H100.", "rev-vdW-DF2 relaxation of a slab in our DFT code, 10 runs (78 to 91 atoms): 57 to 400 s each on 16 vCPUs (AMD EPYC, Intel Xeon).", "rev-vdW-DF2 single point on a slab in our DFT code, with a search for lower electronic states, 3 runs (78 to 91 atoms): 56 to 417 s each on 16 vCPUs (AMD EPYC, Intel Xeon).", "a search for a fragment's poses with the learned potential PET-MAD (85 atoms): 1,188 s on 16 vCPUs (Intel Xeon).", "a search for a fragment's poses among spectators with the learned potential PET-MAD (91 atoms): 604 s on 16 vCPUs (Intel Xeon).", "r²SCAN+rVV10 single point on a slab in our DFT code, with a search for lower electronic states, 2 runs (78 to 91 atoms): 220 to 267 s each on 16 vCPUs (AMD EPYC).", "optB88-vdW single point on a slab in our DFT code, with a search for lower electronic states, 2 runs (78 to 91 atoms): 57 to 75 s each on 16 vCPUs (AMD EPYC).", "RPBE single point on a slab in our DFT code, with a search for lower electronic states, 2 runs (78 to 91 atoms): 43 to 69 s each on 16 vCPUs (AMD EPYC).", "rev-vdW-DF2 force constants of an adsorbate by finite differences in our DFT code, 3 runs (91 atoms): 700 to 886 s each on 16 vCPUs (AMD EPYC, Intel Xeon)."]}